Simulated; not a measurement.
{"formula": "Rb3Tl4InI8", "space_group": "R-3m", "property": "Bader charges", "method": {"name": "r²SCAN+rVV10, with Bader's analysis of the density", "program": "our DFT code", "known_error": "In our tests on over 100 crystals, our DFT code's and VASP's mean charges of an element differed by 0.01 e in the median, and by about 0.3 e at most, in perchlorates, where our DFT code's match a calculation with all the electrons."}, "notes": ["A Bader charge is not an oxidation state: in a salt it's usually smaller, and in an alloy it also counts how the atoms share the space.", "Our own script averages the atoms' charges, and gives any maximum of the density on a bond between two like atoms of a non-metal or metalloid to those atoms.", "The values leave out spin–orbit coupling.", "The remaining notes are on the crystal's structure and ground state.", "Without spin–orbit coupling, the gap in r²SCAN+rVV10 of a halide of Tl or Pb is typically about 10% too narrow.", "With spin–orbit coupling a gap in r²SCAN+rVV10 is usually too narrow, so it needn't be nearer the real one than the gap without."], "values": {"mean_charges_e": {"Rb": 0.81, "Tl": 0.6, "In": 0.64, "I": -0.68}, "mean_basin_volumes_Å3": {"Rb": 29.8, "Tl": 34.5, "In": 34.6, "I": 55.8}}, "structure": {"cell": {"a": 10.006, "c": 24.586}, "sites": [["Rb", "9d", 0.5, 0, 0.5], ["Tl", "3a", 0, 0, 0], ["Tl", "9e", 0.5, 0, 0], ["In", "3b", 0, 0, 0.5], ["I", "6c", 0, 0, 0.2538], ["I", "18h", 0.1637, 0.8363, 0.5855]], "relaxed_in": "r²SCAN+rVV10", "starting_structure": "a calculated one from the Alexandria database"}, "ground_state": {"method": "r²SCAN+rVV10", "program": "our DFT code", "energy_above_hull_meV_per_atom": 26, "magnetic_order": "none"}, "run_times": {"this_property": ["Our DFT code, r²SCAN+rVV10 single point with Bader charges (16 atoms, 4×4×4 k-mesh): 52 s on 4 vCPUs (Intel Xeon)."]}}